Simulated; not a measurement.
{"formula": "TlCoF3", "space_group": "Pm-3m", "property": "shifts of the vibrations at Γ with pressure", "method": {"name": "harmonic modes at Γ, from force constants by displacements in r²SCAN+U, in cells with 2% less and more volume, with the shape and atoms relaxed, in the same magnetic order", "program": "The DFT code, with our own scripts for the modes and their slopes", "known_error": "We haven't tested a magnet's slopes against measurement, but in 14 insulators without moments, half of 62 measured slopes, all under 10 cm⁻¹ per GPa, were met within 0.4."}, "notes": ["A Grüneisen parameter is −d ln ν/d ln V, and a slope is that times the frequency over the bulk modulus, both at zero pressure and 0 K.", "In our tests, two codes' Grüneisen parameters differed by up to 0.15 for lines above 170 cm⁻¹, and mostly by up to 0.4 for those from 90 to 150, and none under 90 was compared. For a line near 90 cm⁻¹ that pressure softens fast, they were −5.9 and −4.4.", "Polar modes are taken at their transverse frequencies.", "The magnetic order lowers the symmetry, and so splits some lines. Their means are given.", "The vibrations are calculated without spin–orbit coupling, which can shift them with such heavy atoms.", "The remaining notes are on the crystal's structure and ground state.", "In our tests on five chlorides and bromides, the gap in r²SCAN with a U was up to 1.5 eV too narrow. We have tested no fluoride, whose gap may be several eV too narrow.", "r²SCAN+U can choose the wrong magnetic order, or give one to a crystal that really has none."], "caution": "Some of these results are doubtful; see the notes after them.", "structure": {"cell": {"a": 4.136}, "sites": [["Tl", "1a", 0, 0, 0], ["Co", "1b", 0.5, 0.5, 0.5], ["F", "3c", 0, 0.5, 0.5]], "relaxed_in": "r²SCAN+U (U = 2.3 eV on Co)", "starting_structure": "a calculated one from the Materials Cloud three-dimensional crystals database, as copied in the data set Massive Atomic Diversity"}, "values": {"highest_mode_slope_cm-1_per_GPa": 13.0, "highest_mode_gruneisen_parameter": 2.94, "least_gruneisen_parameter_of_modes_from_50_cm-1": -0.11, "modes": [{"frequency_cm-1": 80, "symmetry": "T1u", "allowed_in": "infrared", "gruneisen_parameter": 3.2, "slope_cm-1_per_GPa": 3.0, "kinetic_energy_and_motion": "Tl 36%, F 35%, Co 29%"}, {"frequency_cm-1": 179, "symmetry": "T2u", "allowed_in": "neither Raman nor infrared", "gruneisen_parameter": 0.83, "slope_cm-1_per_GPa": 1.8, "kinetic_energy_and_motion": "F 100%"}, {"frequency_cm-1": 190, "symmetry": "T1u", "allowed_in": "infrared", "gruneisen_parameter": -0.11, "slope_cm-1_per_GPa": -0.3, "kinetic_energy_and_motion": "F 63%, Co 37%"}, {"frequency_cm-1": 378, "symmetry": "T1u", "allowed_in": "infrared", "gruneisen_parameter": 2.94, "slope_cm-1_per_GPa": 13.0, "kinetic_energy_and_motion": "F 84%, Co 16%; stretches Co–F"}], "bulk_modulus_GPa": 85}, "ground_state": {"method": "r²SCAN+U", "program": "dft", "energy_above_hull_meV_per_atom": 0, "magnetic_order": "antiferromagnetic"}, "notes_on_the_results": {"notes": ["Those differ slightly, which adds to the error of any difference between the runs, and can by itself fail a check.", "A separate calculation of its harmonic spectrum, by frozen waves, found no imaginary mode at its own wavevectors."]}, "run_times": {"this_property": ["r²SCAN+U relaxation in a fixed cell, 5 runs (10 atoms, 7×7×7 k-mesh, spin-polarised, 1 step): 5 to 13 s each on 16 vCPUs, summing to 43 s.", "r²SCAN+U finite-difference Γ-point phonons with their ground state, 2 runs (10 atoms, 4×4×4 k-mesh, spin-polarised): 3.0 to 3.7 min each on 16 vCPUs.", "r²SCAN+U finite-difference Γ-point phonons with their ground state (10 atoms, 4×4×4 k-mesh, spin-polarised): 42 s on 16 vCPUs (Intel Xeon).", "Together these used 2.2 vCPU-hours."]}}